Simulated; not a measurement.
{"subject": "InGaZnO₄ with Se on 6.25% of the O sites (3.1×10²¹ cm⁻³)", "series": ["Dopants on 6.25% of the O sites of InGaZnO₄ (3.1×10²¹ cm⁻³)", "Se on O in InGaZnO₄"], "host": {"name": "InGaZnO₄", "space_group": "R3m", "conventional_vectors_ang": {"a": [-1.655, 2.867, 0.0], "b": [3.311, 0.0, 0.0], "c": [0.0, 0.0, -25.765]}, "about": "Its lattice was relaxed beforehand in our DFT code, with r²SCAN. It's a crystal with its Ga and Zn in separate layers. Real IGZO has those mixed, and in transistors is mostly amorphous.", "conduction_edge_at": "Γ", "valence_edge_at": "0.33 of the way from Γ to Z"}, "cell": {"about": "One neutral dopant in a periodic cell with the undoped lattice, so the dopants form an ordered array, all of them substitutional, with no pairs, clusters or compensating defects. It doesn't show whether so much can be dissolved, or how much of it would be active in a real sample. In particular, one neutral dopant can't form a negative DX centre by taking another's electron.", "formula": "Zn4In4Ga4O15Se", "nearest_dopants_apart_ang": 6.6, "vectors_ang": [[-3.311, 5.734, 0.0], [6.621, 0.0, 0.0], [0.0, -3.823, -8.588]]}, "structure": {"method": "r²SCAN in VASP 6.6.1 (our patched build), on a k-mesh of 4×4×4, shifted off Γ, with our own optimiser. PBEsol first relaxed 14 starts with no symmetry in a cell of 63 atoms: the dopant on each of the 4 distinct sites, and on the best one or two, with its neighbours moved out or in, with a bond broken in either of two ways, and shaken. r²SCAN then relaxed the lowest few there, each with the symmetry that it nearly had, and the best once more with no symmetry and a bond stretched. The lowest, and up to three others that might be lower at this concentration, were then relaxed in this cell. A form with less symmetry is taken only if it's lower by about 0.03 eV. In r²SCAN, a dopant whose valence differs from the replaced atom's began with a moment, and unless one is given lost it, or was lower without it. A hybrid's own relaxation, which wasn't run, might trap a carrier that this leaves free.", "site": "O 3a, beside 1 Ga and 3 Zn", "point_group": "3m", "keeps_the_site's_symmetry": true, "dopant's_move_ang": 0.22, "bonds_ang": ["Zn 2.266", "Zn 2.266", "Zn 2.266", "Ga 2.320"], "the_replaced_atom's_bonds_ang": ["Ga 1.971", "Zn 1.993", "Zn 1.993", "Zn 1.993"], "atoms_near_the_dopant_ang": ["Se 0.000 0.000 0.000", "Zn -1.912 1.104 -0.507", "Zn 1.912 1.104 -0.507", "Zn 0.000 -2.208 -0.507", "Ga 0.000 0.000 2.320", "O -1.692 0.977 2.313", "O 1.692 0.977 2.313", "O 0.000 -1.953 2.313", "O -1.728 0.997 -2.410", "O 1.728 0.997 -2.410", "O 0.000 -1.995 -2.410", "In 0.000 0.000 -3.292"], "other_forms": [{"energy_over_it_eV": 0.08, "site": "O 3a, beside 1 Zn and 3 In", "point_group": "3m", "keeps_the_site's_symmetry": true, "dopant's_move_ang": 0.28, "bonds_ang": ["Zn 2.204", "In 2.488", "In 2.488", "In 2.488"]}], "notes": ["Another site or form lies close, and the other methods might prefer it."]}, "lattice_strain": {"method": "r²SCAN in VASP 6.6.1 (our patched build): the doped cell's stress, less the undoped cell's and corrected for the plane waves' cutoff and the forces left on its atoms, over the host's stiffness. This is the strain that would free the cell, to first order, averaged over the dopant's orientations. It includes the free carriers' own effect. The bands below are at the undoped lattice, and the gap's further change is the undoped host's under this strain, in r²SCAN.", "known_error": "Against measured lattices, for 17 dopants in Si, Ge, diamond, GaAs, GaSb and two oxides, the median error in the strain over the dopants' density was 0.25 Å³, or 9%, with every sign right, which passed our check. In those oxides, Nb's in SrTiO₃ was 1% too large, and Sn's in In₂O₃ 37% too small. It has no layered host.", "mean_linear_strain_percent": 1.661, "by_axis_percent": {"across c": 1.223, "along c": 2.535}, "linear_strain_over_the_dopants'_density_ang3": 5.42, "gap's_further_change_eV": -0.214}, "bands": {"method": "Each method is a self-consistent run in VASP 6.6.1 (our patched build) on the structure above, with a Gaussian smearing of 0.08 eV and no spin–orbit coupling. Our own script unfolds its orbitals by projecting them on the host's Bloch states. A doped cell's band edge is where most of the weight of the host's edge state has gone, so the dopant's own states may lie in the gap beyond it. Where the dopant splits degenerate states, an edge or valley is the mean of those that fold onto one k-point of the cell. Changes are from the same cell with no dopant, and an edge's own shift is against the mean potential at the cores of the host's atoms beyond the dopant's neighbours. A share on an atom is that of the weight within all the atoms' spheres. Carriers count as free where over half of their orbital (or 35%, if that gives a whole number of them) lies on the host's few states nearest the edge, or nearly all on its nearest dozen, and the edge itself holds some. Two filled orbitals that share one such state evenly count as one. The plane waves reach 430 eV, with the PAW files Ga_d_GW, In_d_GW, O_GW, Se_GW and Zn_GW. The array folds host states near the conduction edge onto each other, and the dopant's self-consistent potential mixes them. The scattering potential is the root-mean-square matrix element between those that first become nearly level, about 2.69 eV from the edge and 1.12 Å⁻¹ apart, times the cell's volume. Where a second band is nearly level at the same wavevector, the mean includes the element with it too, which may be zero by symmetry. In the Born approximation the rate of scattering between them goes as its square. It isn't a mobility, and says nothing of scattering between other states. It's left out where the dopant mixes them strongly with further levels. Levels are from the doped cell's valence edge, and their ranges are over the k-points that were run. The dopant's own are the states with over a quarter of their weight on it, within the energies that were looked at. For these levels, an edge that isn't well defined is taken as the undoped cell's, aligned by the potential at the cores, or, in a cell with no free carriers or partly filled band, as its lowest empty level, if that is higher.", "known_error": "For 11 isovalent dopants in tetrahedral hosts and In₂O₃, HSE06's change of gap, with the lattice free, always had the measured sign, and a median error of 0.02 eV, or 18% (15 to 34% in the meta-GGAs). It missed our check on the differences between one host's dopants. In our tests on F in ZnO and Al in Si, a cutoff of 620 eV with finer grids moved the meta-GGAs' change of gap, Fermi level and mass by at most 1%. For Al in 54 atoms of Si, a finer k-mesh moved HSE06's by 3%, 1% and under 1%. The array's shape matters. For 147 dopants in two shapes of cell, scaled to one concentration, r²SCAN's change of gap differed by a median of 0.012 eV (28% of it), and for one in ten by over 0.04 eV, or more than its own size. ", "HSE06, a screened hybrid": {"k_mesh": "3×3×3, through Γ", "spin": "It was run without spin.", "outcome": "It gives no free carriers.", "undoped_gap_eV": 2.996, "conduction_edge": {"shift_eV": 0.118, "weight_kept_percent": 92, "on_the_dopant_percent": 2.6}, "valence_edge": {"note": "It isn't well defined, since the dopant spreads its weight over levels that lie well apart.", "split_between": [{"shift_eV": -1.154, "weight_percent": 11}, {"shift_eV": -0.346, "weight_percent": 18}, {"shift_eV": 0.982, "weight_percent": 41}]}, "gap_between_the_cell's_filled_and_empty_bands_at_the_k_points_run_eV": 2.12, "conduction_band_at_the_level_that_one_electron_for_each_dopant_would_reach": {"slope_over_the_undoped_band's": 0.99, "at_each_pair_of_k_points": [0.99, 0.99], "with_only_the_seven_nearest_put_down_to_the_array": 0.96, "with_the_array's_own_slowing": 0.93, "weight_kept_percent": 86, "on_the_dopant_percent": 2.6, "mostly_in_its_shell": "p", "on_the_replaced_atom_when_undoped_percent": 2.5}, "scattering_potential_for_electrons_eV_ang3": 53.0, "impurity_bands_in_the_gap": [{"mean_eV": 0.19, "range_eV": [0.0, 0.29], "filled_percent": 100, "on_the_dopant_percent": 34, "on_its_neighbours_percent": 20, "can_hold_electrons": 2}, {"mean_eV": 0.52, "range_eV": [0.43, 0.99], "filled_percent": 100, "on_the_dopant_percent": 34, "on_its_neighbours_percent": 17, "can_hold_electrons": 2}, {"mean_eV": 0.79, "range_eV": [0.54, 0.99], "filled_percent": 100, "on_the_dopant_percent": 37, "on_its_neighbours_percent": 20, "can_hold_electrons": 2}], "dopant's_own_levels": [{"shell": "p", "range_at_its_few_k_points_eV": [0.06, 0.54], "on_the_dopant_percent": 34}, {"shell": "p", "range_at_its_few_k_points_eV": [0.83, 0.99], "on_the_dopant_percent": 38}], "energies_looked_at_eV": [-1.4, 6.6], "notes": ["Its k-mesh is too coarse to give a wide band's mean level or filling, and may part one such band into several entries."]}, "r²SCAN, a meta-GGA": {"k_mesh": "6×6×6, shifted off Γ", "spin": "It was run without spin.", "outcome": "It gives no free carriers.", "undoped_gap_eV": 1.748, "conduction_edge": {"shift_eV": 0.144, "weight_kept_percent": 92, "on_the_dopant_percent": 2.6}, "valence_edge": {"note": "It isn't well defined, since the dopant spreads its weight over levels that lie well apart.", "split_between": [{"shift_eV": -1.233, "weight_percent": 8}, {"shift_eV": -0.468, "weight_percent": 20}, {"shift_eV": 0.676, "weight_percent": 46}]}, "gap_between_the_cell's_filled_and_empty_bands_at_the_k_points_run_eV": 1.201, "conduction_band_at_the_level_that_one_electron_for_each_dopant_would_reach": {"slope_over_the_undoped_band's": 0.99, "at_each_pair_of_k_points": [0.99, 0.99], "with_only_the_seven_nearest_put_down_to_the_array": 0.96, "with_the_array's_own_slowing": 0.93, "weight_kept_percent": 86, "on_the_dopant_percent": 2.5, "mostly_in_its_shell": "p", "on_the_replaced_atom_when_undoped_percent": 2.6}, "scattering_potential_for_electrons_eV_ang3": 51.0, "impurity_bands_in_the_gap": [{"mean_eV": 0.21, "range_eV": [0.07, 0.69], "filled_percent": 100, "on_the_dopant_percent": 30, "on_its_neighbours_percent": 18, "can_hold_electrons": 2}, {"mean_eV": 0.48, "range_eV": [0.22, 0.69], "filled_percent": 100, "on_the_dopant_percent": 33, "on_its_neighbours_percent": 26, "can_hold_electrons": 2}], "dopant's_own_levels": [{"shell": "p", "lies": "in the gap", "mean_eV": 0.22, "range_eV": [-0.3, 0.69], "filled_percent": 100, "on_the_dopant_percent": 31}], "energies_looked_at_eV": [-1.6, 5.4]}, "TASK, a meta-GGA made for band gaps": {"k_mesh": "6×6×6, shifted off Γ", "spin": "It was run without spin.", "outcome": "It gives no free carriers.", "undoped_gap_eV": 2.669, "conduction_edge": {"shift_eV": 0.091, "weight_kept_percent": 91, "on_the_dopant_percent": 2.4}, "valence_edge": {"note": "It isn't well defined, since the dopant spreads its weight over levels that lie well apart.", "split_between": [{"shift_eV": -0.538, "weight_percent": 21}, {"shift_eV": 0.639, "weight_percent": 47}]}, "gap_between_the_cell's_filled_and_empty_bands_at_the_k_points_run_eV": 2.105, "conduction_band_at_the_level_that_one_electron_for_each_dopant_would_reach": {"slope_over_the_undoped_band's": 0.99, "at_each_pair_of_k_points": [0.99, 0.99], "with_only_the_seven_nearest_put_down_to_the_array": 0.94, "with_the_array's_own_slowing": 0.9, "weight_kept_percent": 83, "on_the_dopant_percent": 2.3, "mostly_in_its_shell": "p", "on_the_replaced_atom_when_undoped_percent": 2.4}, "scattering_potential_for_electrons_eV_ang3": 69.0, "impurity_bands_in_the_gap": [{"mean_eV": 0.15, "range_eV": [-0.01, 0.65], "filled_percent": 100, "on_the_dopant_percent": 30, "on_its_neighbours_percent": 19, "can_hold_electrons": 2}, {"mean_eV": 0.44, "range_eV": [0.18, 0.65], "filled_percent": 100, "on_the_dopant_percent": 33, "on_its_neighbours_percent": 27, "can_hold_electrons": 2}], "dopant's_own_levels": [{"shell": "p", "lies": "in the gap", "mean_eV": 0.15, "range_eV": [-0.32, 0.65], "filled_percent": 100, "on_the_dopant_percent": 31}], "energies_looked_at_eV": [-1.7, 6.3]}, "LAK, a meta-GGA made for gaps and bonding": {"k_mesh": "6×6×6, shifted off Γ", "spin": "It was run without spin.", "outcome": "It gives no free carriers.", "undoped_gap_eV": 1.981, "conduction_edge": {"shift_eV": 0.164, "weight_kept_percent": 92, "on_the_dopant_percent": 2.5}, "valence_edge": {"note": "It isn't well defined, since the dopant spreads its weight over levels that lie well apart.", "split_between": [{"shift_eV": -1.262, "weight_percent": 7}, {"shift_eV": -0.504, "weight_percent": 21}, {"shift_eV": 0.636, "weight_percent": 46}]}, "gap_between_the_cell's_filled_and_empty_bands_at_the_k_points_run_eV": 1.494, "conduction_band_at_the_level_that_one_electron_for_each_dopant_would_reach": {"slope_over_the_undoped_band's": 0.99, "at_each_pair_of_k_points": [0.99, 0.99], "with_only_the_seven_nearest_put_down_to_the_array": 0.95, "with_the_array's_own_slowing": 0.92, "weight_kept_percent": 86, "on_the_dopant_percent": 2.5, "mostly_in_its_shell": "p", "on_the_replaced_atom_when_undoped_percent": 2.6}, "scattering_potential_for_electrons_eV_ang3": 55.0, "impurity_bands_in_the_gap": [{"mean_eV": 0.16, "range_eV": [0.01, 0.65], "filled_percent": 100, "on_the_dopant_percent": 30, "on_its_neighbours_percent": 19, "can_hold_electrons": 2}, {"mean_eV": 0.44, "range_eV": [0.19, 0.65], "filled_percent": 100, "on_the_dopant_percent": 33, "on_its_neighbours_percent": 27, "can_hold_electrons": 2}], "dopant's_own_levels": [{"shell": "p", "lies": "in the gap", "mean_eV": 0.17, "range_eV": [-0.33, 0.65], "filled_percent": 100, "on_the_dopant_percent": 30}], "energies_looked_at_eV": [-1.6, 5.6]}, "agreement": "The methods agree on the number of free carriers."}, "run_times": ["PBEsol relaxation of a doped cell in VASP, 14 runs (63 atoms): 161 to 497 s each on 8 vCPUs (AMD EPYC, Intel Xeon).", "r²SCAN relaxation of a doped cell in VASP, 3 runs (63 atoms): 2,218 to 3,620 s each on 32 vCPUs (AMD EPYC, Intel Xeon).", "r²SCAN relaxation of a doped cell in VASP, 2 runs (28 atoms): 1,547 to 1,565 s each on 8 vCPUs (AMD EPYC).", "r²SCAN stress of the doped cell in VASP (28 atoms): 619 s on 16 vCPUs (AMD EPYC).", "r²SCAN stress of the undoped cell in VASP (28 atoms): 1,023 s on 16 vCPUs (AMD EPYC).", "r²SCAN bands of the doped cell in VASP (28 atoms): 595 s on 16 vCPUs (AMD EPYC).", "r²SCAN bands of the undoped cell in VASP (28 atoms): 681 s on 16 vCPUs (AMD EPYC).", "TASK bands of the doped cell in VASP (28 atoms): 959 s on 16 vCPUs (AMD EPYC).", "TASK bands of the undoped cell in VASP (28 atoms): 800 s on 16 vCPUs (Intel Xeon).", "LAK bands of the doped cell in VASP (28 atoms): 678 s on 16 vCPUs (AMD EPYC).", "LAK bands of the undoped cell in VASP (28 atoms): 643 s on 16 vCPUs (AMD EPYC).", "HSE06 bands of the doped cell in VASP (28 atoms): 2,525 s on 32 vCPUs (AMD EPYC).", "HSE06 bands of the undoped cell in VASP (28 atoms): 2,366 s on 32 vCPUs (AMD EPYC)."]}